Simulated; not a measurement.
{"formula": "Hf2RhAs", "space_group": "P2_1/m", "property": "orbital make-up of the electronic states", "method": {"name": "r²SCAN, with Löwdin's projections of the states", "program": "our DFT code", "known_error": "In our tests on 61 crystals, our DFT code and VASP agreed within 0.05 eV on a centre and 1 point on a share nine times in ten, but another choice of orbitals often changes a share by 10 to 60% of itself, and typically moves a centre by 0.1 eV, or by 0.3 for an early metal's d and 0.7 for a metal's p."}, "notes": ["Our DFT code projects the states on free atoms' orbitals, made orthogonal by Löwdin's method, and our own script averages over energy, so counts and shares are approximate.", "A shell's centre is the mean energy of the middle 80% of its filled states, over all its element's atoms, and its marks are the means around their 10% and 90% points. Its count includes its share of the bonds, so a formally empty shell has one too.", "Energies are from the Fermi level, and states are counted down to −12 eV, or −17 for Hf 5d, As 4s and As 4p. A shell may have gaps between its marks, so its centre is a mean and needn't be a level. Weight in a distant band can pull a mark far out, and the centre too.", "Densities of states are of both spins, and are converged to about 5%, except beside narrow peaks and in dips. Those at the Fermi level are averaged over about 0.1 eV, so beside a steep edge they take in its tail.", "The rest of the states lies in shells that aren't named, such as most elements' outer s, or in no orbital, as between the atoms. Most metals' empty p shells aren't projected on, so their neighbours' counts and shares take in part of that weight.", "These states are calculated without spin–orbit coupling, which would split Hf 5d."], "structure": {"cell": {"a": 5.378, "b": 3.804, "c": 7.645, "beta": 109.76}, "sites": [["Hf", "2e", 0.1952, 0.25, 0.4173], ["Hf", "2e", 0.7331, 0.25, 0.9363], ["Rh", "2e", 0.13, 0.25, 0.7961], ["As", "2e", 0.6152, 0.25, 0.2994]], "relaxed_in": "r²SCAN", "starting_structure": "a calculated one from the Alexandria database"}, "values": {"filled_shells": {"Hf 5d": {"electrons_per_atom": 2.9, "centre_eV": -2.57, "lower_mark_eV": -6.4, "upper_mark_eV": -0.3}, "Rh 4d": {"electrons_per_atom": 8.2, "centre_eV": -3.19, "lower_mark_eV": -4.8, "upper_mark_eV": -1.6}, "As 4s": {"electrons_per_atom": 1.5, "centre_eV": -12.18, "lower_mark_eV": -12.8, "upper_mark_eV": -7.6}, "As 4p": {"electrons_per_atom": 3.8, "centre_eV": -4.29, "lower_mark_eV": -6.2, "upper_mark_eV": -1.3}}, "states_at_the_fermi_level_per_eV_per_atom": 0.59, "mean_states_per_eV_per_atom_in_ranges_from_the_fermi_level": {"−1.5 to 0 eV": 0.61, "−0.3 to 0 eV": 0.75, "0 to 0.3 eV": 0.47, "0 to 1.5 eV": 0.52}, "shares_at_the_fermi_level_percent": {"Hf 5d": 68, "Rh 4d": 12, "As 4p": 6, "As 4s": 1, "the rest": 14}, "states_at_the_fermi_level_per_eV_per_atom_of_its_element": {"Hf 5d": 0.8, "Rh 4d": 0.28, "As 4s": 0.014, "As 4p": 0.13}}, "ground_state": {"method": "r²SCAN", "program": "our DFT code", "energy_above_hull_meV_per_atom": 93, "magnetic_order": "none"}, "notes_on_the_results": {"notes": ["Within 1.5 eV of the Fermi level the density of states, per eV and atom and averaged over about 0.1 eV, is highest (0.79) at +1.05 eV. Within 1.5 eV of the Fermi level it is lowest (0.40) at +0.70 eV."]}, "run_times": {"this_property": ["Our DFT code, r²SCAN single point with density of states (8 atoms, 315 k-points, 1,989-point k-mesh for the density of states): 27 s on 16 vCPUs (AMD EPYC)."]}}